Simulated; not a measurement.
{"formula": "CuAl3As2Se2", "space_group": "P-4m2", "property": "point defect", "of": {"defect": "Si on Al's site", "site": ["Al", "1d", 0, 0, 0.5]}, "method": {"name": "DD-RSH-CAM supercell at one k-point, with the atoms held where r²SCAN left them after a search in PBEsol, and corrected for its size", "program": "VASP 6.6.1, with our DFT code for the band gap and the permittivities, and pydefect 0.10.1 for the correction", "known_error": "Seventeen donors' levels were 0.19 eV from measured ones on average, but the six deeper than 0.1 eV were 0.4 off and the worst 1.7."}, "notes": ["Only the nearest neighbours are listed, so longer bonds may be left out.", "The remaining notes are on the crystal's structure and ground state.", "r²SCAN puts Cu's and Ag's filled d levels too high, so such a compound's gap is typically 0.6 to 1.1 eV too narrow, and can close."], "caution": "Some of these results are doubtful; see the notes after them.", "structure": {"cell": {"a": 3.972, "c": 11.271}, "sites": [["Cu", "1a", 0, 0, 0], ["Al", "1d", 0, 0, 0.5], ["Al", "2f", 0.5, 0.5, 0.2469], ["As", "2g", 0, 0.5, 0.3728], ["Se", "2g", 0, 0.5, 0.8779]], "relaxed_in": "r²SCAN", "starting_structure": "a calculated one, made by putting other elements into a structure from the Materials Project or the Crystallography Open Database and relaxing it with the learned potential PET-OMat"}, "values": {"host_band_gap_eV": 2.44, "stable_charges": null, "transition_levels": [{"charges": "+1/-1", "above_valence_band_eV": null, "below_conduction_band_eV": null}]}, "ground_state": {"method": "r²SCAN", "program": "our DFT code", "energy_above_hull_meV_per_atom": 10, "magnetic_order": "none"}, "notes_on_the_results": {"notes": ["Charges from +1 to −1 were calculated, in a supercell of 64 atoms whose images lie 11.2 Å apart. There, at one mean-value k-point, away from Γ, VASP relaxed 13 defect structures with PBEsol, and then, with r²SCAN, the best at each charge that the defect held. A relaxation stops, often at its first step in the second functional, once it is predicted to gain under 4 meV more in the first or 8 meV in the second, and that gain is counted. One that runs out of steps may have up to 50 meV left. The size correction (after Kumagai and Oba) uses a static permittivity of 9.4 to 9.7 by axis. Of two sites it is on the one that is lowest at a charge of +1, by 0.32 eV in PBEsol. Its other charges were started only there, and on another site its levels may differ.", "VASP then ran DD-RSH-CAM on four of the defect's structures and on the perfect cell, with the atoms held. Those are the states that were stable in r²SCAN or might become so, and the hybrid hasn't tested any other charge. The valence-band top is the perfect cell's highest level, moved by r²SCAN's step from its k-point to the true top, and the gap of 2.4 eV is DD-RSH-CAM's by our DFT code. DD-RSH-CAM's share of exact exchange falls from 100% at short range to 13% at long range, which is the inverse of the crystal's electronic permittivity, and is half way between at 0.4 Å. In our tests DD-RSH-CAM gives Cu₂O its measured gap, but makes those of CuCl, CuBr and CuI 0.5 to 0.8 eV too wide.", "As the Fermi level rises through the gap, the defect's charge seems to go from +1 to −1. (+1/−1) isn't settled: at a charge of 0, the study in r²SCAN, with self-interaction taken out, traps its electron, and the hybrid binds it less than that study does, and by under 0.6 eV if at all, on a structure from that study. Whatever that state's energy, the charges +1 and −1 cross 2.17 eV above the valence-band top and 0.27 eV below the conduction-band bottom, so the donor level is at least that deep. The charge of −1 may not be stable at all, since the state at a charge of 0 may lie lower.", "Counting from the valence-band top, the study from r²SCAN's energies, in HSE06's gap of 2.0 eV, has (+1/0) at 1.63 eV; (0/−1) unsettled at 1.93 eV. That puts (+1/0) 0.40 eV below HSE06's conduction-band bottom. That study's energy at a charge of 0 isn't plain r²SCAN's, whose self-interaction tends to spread a carrier. The trapped electron's energy is taken from its orbital, as calculated in the same structure without that carrier. Not all of that study's levels are settled.", "At a charge of +1, it has 4 As at 2.39 Å, where Al had 4 As at 2.45 Å. At a charge of −1, it has 3 As at 2.39 Å and 1 Al at 2.91 Å, where Al had 4 As at 2.45 Å (of which 1 As is now 3.63 Å away), and lies 1.4 Å off the site.", "With self-interaction taken out, the study in r²SCAN traps an electron 0.40 eV from the conduction-band bottom, at a charge of 0. Methods can differ by half an eV or more on such a carrier, even on one structure.", "These further numbers aren't settled. A state at a charge of 0 isn't counted, since a carrier is bound less than in r²SCAN with its self-interaction taken out. If it is counted, then by DD-RSH-CAM's own states, at +1, 0 and −1, the metastable (+1/0) lies 0.21 eV below the conduction-band bottom. The energy of so spread an electron depends on the cell. At its one k-point, the perfect crystal's lowest empty level lies 0.40 eV above the conduction-band bottom, and the electron gains up to 0.21 eV by exchange with itself."]}, "run_times": {"this_property": ["Our DFT code, r²SCAN DFPT permittivity and Born charges with their ground state (8 atoms, 128 k-points, further k-points of its own for the field's response): 95 s on 4 vCPUs (Intel Xeon 6975P-C).", "Our DFT code, RPA@r²SCAN dielectric matrix at one q-point with its ground state (8 atoms, 4 k-points, 742 empty bands, 150 eV screening cutoff): 11 s on 16 vCPUs (AMD EPYC).", "Our DFT code, DD-RSH-CAM single point (8 atoms, 147 k-points): 43 s on 16 vCPUs (AMD EPYC).", "Our DFT code, DD-RSH-CAM's screened stand-in single point with band energies (8 atoms, 147 k-points, bands at 3 k-points): 1.9 min on 16 vCPUs (AMD EPYC).", "Our DFT code, r²SCAN single point (8 atoms, 50 k-points): 8 s on 4 vCPUs (AMD EPYC).", "Our DFT code, HSE06 single point with band energies (8 atoms, 147 k-points, bands at 3 k-points): 88 s on 16 vCPUs (AMD EPYC).", "Our DFT code, r²SCAN single point with band energies (8 atoms, 150 k-points, bands at 4 k-points): 13 s on 4 vCPUs (AMD EPYC).", "Our DFT code, r²SCAN DFPT Γ-point phonons, permittivity and Born charges with their ground state (8 atoms, 128 k-points, further k-points of its own for the field's response): 41 s on 16 vCPUs (AMD EPYC).", "pydefect, finite-size charge corrections, 20 runs: 1 to 4 s each on 4 vCPUs, summing to 46 s.", "Its runs, timed or not, include those on the perfect crystal, and the semilocal search for the defect's structures."]}}